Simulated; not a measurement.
{"material": "amorphous Al₀.₇Ta₀.₃O₁.₅₄N₀.₁₇ on 4H-SiC", "family": "amorphous insulators on GaN and silicon carbide", "design": {"channel": "4H-SiC", "host": "Al", "guest": "Ta", "share": 0.3, "nitrogen": 0.1}, "what": "one periodic stack of amorphous Al₀.₇Ta₀.₃O₁.₅₄N₀.₁₇ and 4H-SiC(0001), with two interfaces", "formula": "Al28Ta12C120H24N8O72Si120", "method": "Quenched from the melt with the learned potential PET-MAD, and partly relaxed in r²SCAN with the channel's inner planes held. The barriers use this stack's line-up, HSE06 edges for the channel, and dielectric-dependent PBE0 edges for the vibrating glass. The channel is two mirrored halves, whose backs are capped with hydrogen and face each other across a gap.", "check_against_measurements": {"summary": "Barriers for holes were compared with 18 photoemission values from three groups, mostly of simple oxides on GaN. A change of insulator within one group's values was 0.63 eV off, against 1.03 eV for predicting no change, but among the metal oxides alone it was hardly better than predicting no change. Barriers for electrons failed the same check (1.6 eV off, no better than no change), and oxynitrides, the interface's own dipole and the other properties are unchecked.", "properties": {"barrier for holes": {"bar": "missed, with an error in a change of 0.63 eV, where 0.5 was allowed and predicting no change gives 1.03", "least_change_taken_as_resolved": "0.65 eV"}}, "failed": {"barrier for electrons": "an error in a change of 1.63 eV, against a bar of 0.50 and 1.60 for predicting no change"}}, "known_limit": "Against 12 measured cases on GaN and SiC, ten of this method's conduction edges were within about 0.8 eV, as often high as low. MgO's was about 3 eV too low, and that of an oxide of Al and Ti 1.5 eV too high. So a change in the barrier for electrons between insulators was no better than predicting none.", "caveats": ["By our own rule, a cell is partly crystallised if its cations' strongest Bragg peak is over half a perfect crystal's. Glassy ones have 0.15 to 0.4 of it, and some lie between.", "The hybrid's gaps of these glasses can miss those of real films by about 2 eV either way. Silica's is 9.9 eV against a measured 8.9 (Afanas'ev and Stesmans, 2000), and MgO's barriers on GaN are 2.3 eV for holes and 0.1 for electrons, against a measured 1.2 and 2.8 (Supardan and colleagues, 2019)."], "against_photoemission": "This very pair wasn't compared. In the check's Al₂O₃ on 4H-SiC, the insulator's conduction edge over the channel's valence edge is 0.82 eV below one group's measured value, and the barrier for holes is 0.71 eV above one group's measured value. Nitrogen moves the valence edge, and this design may miss by another amount.", "quench_ps": 13.8, "partly_crystallised": false, "strongest_bragg_peak_of_the_cations": 0.345, "barriers_ev": {"electrons": 0.317, "holes": 2.616}, "r2scan_gap_at_one_k_point_ev": 1.839, "largest_force_left_ev_angstrom": 0.086, "structure_from_learned_potential": {"lattice_angstrom": [[9.228, 5.328, 0.0], [-9.228, 5.328, 0.0], [0.0, 0.0, 44.825]], "sites_fractional": [["Si", 0.0056, 0.4988, 0.6136], ["Si", 0.1688, 0.8336, 0.6112], ["Si", 0.9994, 0.001, 0.6119], ["Si", 0.169, 0.3338, 0.6111], ["Si", 0.3383, 0.6714, 0.6115], ["Si", 0.3309, 0.1616, 0.6112], ["Si", 0.5, 0.5006, 0.6111], ["Si", 0.6691, 0.8377, 0.6118], ["Si", 0.5013, 0.0004, 0.6103], ["Si", 0.6667, 0.3358, 0.6136], ["Si", 0.8272, 0.6626, 0.614], ["Si", 0.8331, 0.1685, 0.6088], ["C", 0.1674, 0.6659, 0.598], ["C", 0.3348, 0.9994, 0.5964], ["C", 0.1668, 0.166, 0.5975], ["C", 0.3339, 0.5009, 0.5976], ["C", 0.5023, 0.836, 0.5963], ["C", 0.4998, 0.3324, 0.5982], ["C", 0.6659, 0.6669, 0.5977], ["C", 0.8362, 0.0025, 0.5966], ["C", 0.6662, 0.17, 0.5976], ["C", 0.8357, 0.4995, 0.5994], ["C", 0.9975, 0.8316, 0.5993], ["C", 0.0025, 0.3336, 0.5971], ["Si", 0.1665, 0.6663, 0.5557], ["Si", 0.3336, 0.9997, 0.5549], ["Si", 0.1664, 0.1664, 0.5553], ["Si", 0.3336, 0.5004, 0.5553], ["Si", 0.5002, 0.8336, 0.555], ["Si", 0.5003, 0.3331, 0.5556], ["Si", 0.6665, 0.6667, 0.5557], ["Si", 0.8339, 0.0002, 0.5549], ["Si", 0.6662, 0.1676, 0.5551], ["Si", 0.8338, 0.5, 0.5564], ["Si", 0.9988, 0.8325, 0.5561], ["Si", 0.0007, 0.3337, 0.5551], ["C", 0.1667, 0.5, 0.5413], ["C", 0.3333, 0.8333, 0.5413], ["C", 0.1667, 1.0, 0.5413], ["C", 0.3333, 0.3333, 0.5413], ["C", 0.5, 0.6667, 0.5413], ["C", 0.5, 0.1667, 0.5413], ["C", 0.6667, 0.5, 0.5413], ["C", 0.8333, 0.8333, 0.5413], ["C", 0.6667, 1.0, 0.5413], ["C", 0.8333, 0.3333, 0.5413], ["C", 0.0, 0.6667, 0.5413], ["C", 0.0, 0.1667, 0.5413], ["Si", 0.1667, 0.5, 0.499], ["Si", 0.3333, 0.8333, 0.499], ["Si", 0.1667, 1.0, 0.499], ["Si", 0.3333, 0.3333, 0.499], ["Si", 0.5, 0.6667, 0.499], ["Si", 0.5, 0.1667, 0.499], ["Si", 0.6667, 0.5, 0.499], ["Si", 0.8333, 0.8333, 0.499], ["Si", 0.6667, 1.0, 0.499], ["Si", 0.8333, 0.3333, 0.499], ["Si", 0.0, 0.6667, 0.499], ["Si", 0.0, 0.1667, 0.499], ["C", 0.1667, 0.6667, 0.4849], ["C", 0.3333, 0.0, 0.4849], ["C", 0.1667, 0.1667, 0.4849], ["C", 0.3333, 0.5, 0.4849], ["C", 0.5, 0.8333, 0.4849], ["C", 0.5, 0.3333, 0.4849], ["C", 0.6667, 0.6667, 0.4849], ["C", 0.8333, 0.0, 0.4849], ["C", 0.6667, 0.1667, 0.4849], ["C", 0.8333, 0.5, 0.4849], ["C", 0.0, 0.8333, 0.4849], ["C", 0.0, 0.3333, 0.4849], ["Si", 0.1667, 0.6667, 0.4428], ["Si", 0.3333, 0.0, 0.4428], ["Si", 0.1667, 0.1667, 0.4428], ["Si", 0.3333, 0.5, 0.4428], ["Si", 0.5, 0.8333, 0.4428], ["Si", 0.5, 0.3333, 0.4428], ["Si", 0.6667, 0.6667, 0.4428], ["Si", 0.8333, 0.0, 0.4428], ["Si", 0.6667, 0.1667, 0.4428], ["Si", 0.8333, 0.5, 0.4428], ["Si", 0.0, 0.8333, 0.4428], ["Si", 0.0, 0.3333, 0.4428], ["C", 1.0, 0.5, 0.4289], ["C", 0.1667, 0.8333, 0.4289], ["C", 0.0, 0.0, 0.4289], ["C", 0.1667, 0.3333, 0.4289], ["C", 0.3333, 0.6667, 0.4289], ["C", 0.3333, 0.1667, 0.4289], ["C", 0.5, 0.5, 0.4289], ["C", 0.6667, 0.8333, 0.4289], ["C", 0.5, 1.0, 0.4289], ["C", 0.6667, 0.3333, 0.4289], ["C", 0.8333, 0.6667, 0.4289], ["C", 0.8333, 0.1667, 0.4289], ["Si", 1.0, 0.5, 0.3867], ["Si", 0.1667, 0.8333, 0.3867], ["Si", 0.0, 0.0, 0.3867], ["Si", 0.1667, 0.3333, 0.3867], ["Si", 0.3333, 0.6667, 0.3867], ["Si", 0.3333, 0.1667, 0.3867], ["Si", 0.5, 0.5, 0.3867], ["Si", 0.6667, 0.8333, 0.3867], ["Si", 0.5, 1.0, 0.3867], ["Si", 0.6667, 0.3333, 0.3867], ["Si", 0.8333, 0.6667, 0.3867], ["Si", 0.8333, 0.1667, 0.3867], ["C", 0.1667, 0.6667, 0.3726], ["C", 0.3333, 0.0, 0.3726], ["C", 0.1667, 0.1667, 0.3726], ["C", 0.3333, 0.5, 0.3726], ["C", 0.5, 0.8333, 0.3726], ["C", 0.5, 0.3333, 0.3726], ["C", 0.6667, 0.6667, 0.3726], ["C", 0.8333, 0.0, 0.3726], ["C", 0.6667, 0.1667, 0.3726], ["C", 0.8333, 0.5, 0.3726], ["C", 0.0, 0.8333, 0.3726], ["C", 0.0, 0.3333, 0.3726], ["H", 0.1667, 0.6667, 0.3487], ["H", 0.3333, 0.0, 0.3487], ["H", 0.1667, 0.1667, 0.3487], ["H", 0.3333, 0.5, 0.3487], ["H", 0.5, 0.8333, 0.3487], ["H", 0.5, 0.3333, 0.3487], ["H", 0.6667, 0.6667, 0.3487], ["H", 0.8333, 0.0, 0.3487], ["H", 0.6667, 0.1667, 0.3487], ["H", 0.8333, 0.5, 0.3487], ["H", 0.0, 0.8333, 0.3487], ["H", 0.0, 0.3333, 0.3487], ["Si", 0.9976, 0.4995, 0.0006], ["Si", 0.1646, 0.8342, 0.0004], ["Si", 0.9983, 0.0027, 0.9993], ["Si", 0.1676, 0.3392, 0.9996], ["Si", 0.3294, 0.6687, 0.9998], ["Si", 0.3304, 0.1663, 0.001], ["Si", 0.4971, 0.503, 0.9994], ["Si", 0.6632, 0.8371, 0.0003], ["Si", 0.4952, 0.0027, 0.0008], ["Si", 0.6643, 0.3403, 0.9993], ["Si", 0.837, 0.6711, 0.9981], ["Si", 0.8361, 0.1722, 0.9991], ["C", 0.1641, 0.6683, 0.0144], ["C", 0.3296, 0.0003, 0.0151], ["C", 0.165, 0.1704, 0.0134], ["C", 0.3334, 0.5038, 0.014], ["C", 0.4968, 0.8357, 0.0145], ["C", 0.4975, 0.3362, 0.0137], ["C", 0.6671, 0.6694, 0.0123], ["C", 0.8314, 0.0023, 0.0136], ["C", 0.6657, 0.1713, 0.0124], ["C", 0.8314, 0.5027, 0.014], ["C", 0.9995, 0.8365, 0.0136], ["C", 0.0013, 0.3354, 0.0148], ["Si", 0.1664, 0.667, 0.0562], ["Si", 0.3324, 0.9995, 0.0566], ["Si", 0.1661, 0.1674, 0.0559], ["Si", 0.3332, 0.5006, 0.0561], ["Si", 0.4993, 0.8336, 0.0563], ["Si", 0.4998, 0.3341, 0.056], ["Si", 0.667, 0.667, 0.0554], ["Si", 0.833, 0.0005, 0.0558], ["Si", 0.6668, 0.1678, 0.0555], ["Si", 0.8329, 0.5005, 0.0559], ["Si", 0.9997, 0.8335, 0.0558], ["Si", 0.0004, 0.3335, 0.0562], ["C", 0.1667, 0.5, 0.0701], ["C", 0.3333, 0.8333, 0.0701], ["C", 0.1667, 1.0, 0.0701], ["C", 0.3333, 0.3333, 0.0701], ["C", 0.5, 0.6667, 0.0701], ["C", 0.5, 0.1667, 0.0701], ["C", 0.6667, 0.5, 0.0701], ["C", 0.8333, 0.8333, 0.0701], ["C", 0.6667, 1.0, 0.0701], ["C", 0.8333, 0.3333, 0.0701], ["C", 0.0, 0.6667, 0.0701], ["C", 0.0, 0.1667, 0.0701], ["Si", 0.1667, 0.5, 0.1123], ["Si", 0.3333, 0.8333, 0.1123], ["Si", 0.1667, 1.0, 0.1123], ["Si", 0.3333, 0.3333, 0.1123], ["Si", 0.5, 0.6667, 0.1123], ["Si", 0.5, 0.1667, 0.1123], ["Si", 0.6667, 0.5, 0.1123], ["Si", 0.8333, 0.8333, 0.1123], ["Si", 0.6667, 1.0, 0.1123], ["Si", 0.8333, 0.3333, 0.1123], ["Si", 0.0, 0.6667, 0.1123], ["Si", 0.0, 0.1667, 0.1123], ["C", 0.1667, 0.6667, 0.1264], ["C", 0.3333, 0.0, 0.1264], ["C", 0.1667, 0.1667, 0.1264], ["C", 0.3333, 0.5, 0.1264], ["C", 0.5, 0.8333, 0.1264], ["C", 0.5, 0.3333, 0.1264], ["C", 0.6667, 0.6667, 0.1264], ["C", 0.8333, 0.0, 0.1264], ["C", 0.6667, 0.1667, 0.1264], ["C", 0.8333, 0.5, 0.1264], ["C", 0.0, 0.8333, 0.1264], ["C", 0.0, 0.3333, 0.1264], ["Si", 0.1667, 0.6667, 0.1685], ["Si", 0.3333, 0.0, 0.1685], ["Si", 0.1667, 0.1667, 0.1685], ["Si", 0.3333, 0.5, 0.1685], ["Si", 0.5, 0.8333, 0.1685], ["Si", 0.5, 0.3333, 0.1685], ["Si", 0.6667, 0.6667, 0.1685], ["Si", 0.8333, 0.0, 0.1685], ["Si", 0.6667, 0.1667, 0.1685], ["Si", 0.8333, 0.5, 0.1685], ["Si", 0.0, 0.8333, 0.1685], ["Si", 0.0, 0.3333, 0.1685], ["C", 1.0, 0.5, 0.1824], ["C", 0.1667, 0.8333, 0.1824], ["C", 0.0, 0.0, 0.1824], ["C", 0.1667, 0.3333, 0.1824], ["C", 0.3333, 0.6667, 0.1824], ["C", 0.3333, 0.1667, 0.1824], ["C", 0.5, 0.5, 0.1824], ["C", 0.6667, 0.8333, 0.1824], ["C", 0.5, 1.0, 0.1824], ["C", 0.6667, 0.3333, 0.1824], ["C", 0.8333, 0.6667, 0.1824], ["C", 0.8333, 0.1667, 0.1824], ["Si", 1.0, 0.5, 0.2247], ["Si", 0.1667, 0.8333, 0.2247], ["Si", 0.0, 0.0, 0.2247], ["Si", 0.1667, 0.3333, 0.2247], ["Si", 0.3333, 0.6667, 0.2247], ["Si", 0.3333, 0.1667, 0.2247], ["Si", 0.5, 0.5, 0.2247], ["Si", 0.6667, 0.8333, 0.2247], ["Si", 0.5, 1.0, 0.2247], ["Si", 0.6667, 0.3333, 0.2247], ["Si", 0.8333, 0.6667, 0.2247], ["Si", 0.8333, 0.1667, 0.2247], ["C", 0.1667, 0.6667, 0.2388], ["C", 0.3333, 0.0, 0.2388], ["C", 0.1667, 0.1667, 0.2388], ["C", 0.3333, 0.5, 0.2388], ["C", 0.5, 0.8333, 0.2388], ["C", 0.5, 0.3333, 0.2388], ["C", 0.6667, 0.6667, 0.2388], ["C", 0.8333, 0.0, 0.2388], ["C", 0.6667, 0.1667, 0.2388], ["C", 0.8333, 0.5, 0.2388], ["C", 0.0, 0.8333, 0.2388], ["C", 0.0, 0.3333, 0.2388], ["H", 0.1667, 0.6667, 0.2626], ["H", 0.3333, 0.0, 0.2626], ["H", 0.1667, 0.1667, 0.2626], ["H", 0.3333, 0.5, 0.2626], ["H", 0.5, 0.8333, 0.2626], ["H", 0.5, 0.3333, 0.2626], ["H", 0.6667, 0.6667, 0.2626], ["H", 0.8333, 0.0, 0.2626], ["H", 0.6667, 0.1667, 0.2626], ["H", 0.8333, 0.5, 0.2626], ["H", 0.0, 0.8333, 0.2626], ["H", 0.0, 0.3333, 0.2626], ["O", 0.5424, 0.0656, 0.8032], ["Al", 0.6616, 0.5139, 0.6735], ["O", 0.7853, 0.5724, 0.71], ["Al", 0.012, 0.5041, 0.8899], ["O", 0.5207, 0.5684, 0.8134], ["O", 0.283, 0.5156, 0.6964], ["O", 0.3039, 0.0505, 0.8642], ["O", 0.6815, 0.025, 0.6922], ["O", 0.8362, 0.3284, 0.6929], ["O", 0.8288, 0.35, 0.9134], ["O", 0.1881, 0.8484, 0.6469], ["O", 0.1704, 0.8311, 0.9627], ["O", 0.3005, 0.6533, 0.7999], ["O", 0.8502, 0.0856, 0.8599], ["Al", 0.1139, 0.1136, 0.6805], ["O", 0.3236, 0.5645, 0.8567], ["O", 0.4865, 0.3428, 0.8577], ["Al", 0.9778, 0.3198, 0.6701], ["N", 0.6762, 0.863, 0.6486], ["Al", 0.4075, 0.3027, 0.7235], ["O", 0.9924, 0.8059, 0.8798], ["O", 0.0016, 0.5659, 0.7895], ["O", 0.9562, 0.3536, 0.8631], ["O", 0.9962, 0.1936, 0.9146], ["O", 0.1814, 0.0621, 0.9144], ["Ta", 0.6495, 0.1836, 0.9014], ["Al", 0.4418, 0.0583, 0.8356], ["O", 0.3675, 0.8737, 0.848], ["N", 0.3186, 0.8421, 0.9129], ["Ta", 0.1956, 0.6562, 0.7683], ["O", 0.8303, 0.1776, 0.6464], ["O", 0.6413, 0.8406, 0.9639], ["Al", 0.4399, 0.5808, 0.7257], ["O", 0.4816, 0.4943, 0.9621], ["O", 0.3388, 0.8343, 0.692], ["O", 0.2741, 0.2583, 0.6952], ["Ta", 0.4983, 0.8487, 0.9396], ["O", 0.3786, 0.3817, 0.9147], ["O", 0.1561, 0.1359, 0.7637], ["Al", 0.3362, 0.4188, 0.6728], ["O", 0.6076, 0.3416, 0.7959], ["O", 0.4945, 0.4872, 0.6484], ["O", 0.3613, 0.6871, 0.6472], ["O", 0.9972, 0.0002, 0.9635], ["O", 0.5865, 0.8189, 0.8644], ["O", 0.9796, 0.1658, 0.6886], ["Ta", 0.2646, 0.047, 0.7719], ["Al", 0.8263, 0.019, 0.6667], ["Al", 0.339, 0.5295, 0.819], ["O", 0.1338, 0.6547, 0.8669], ["O", 0.0215, 0.4803, 0.6495], ["Al", 0.7399, 0.9383, 0.8854], ["O", 0.7951, 0.5845, 0.8293], ["O", 0.6123, 0.7008, 0.7454], ["O", 0.5161, 0.4712, 0.7018], ["O", 0.1729, 0.3573, 0.9621], ["O", 0.3361, 0.6724, 0.7403], ["O", 0.0963, 0.4107, 0.7641], ["Al", 0.7845, 0.71, 0.7359], ["O", 0.175, 0.2367, 0.8677], ["Ta", 0.3133, 0.9909, 0.6765], ["N", 0.4701, 0.9905, 0.9624], ["Ta", 0.3917, 0.7394, 0.875], ["Al", 0.9264, 0.6771, 0.8005], ["O", 0.4432, 0.6715, 0.9126], ["Ta", 0.615, 0.1842, 0.7704], ["O", 0.822, 0.2491, 0.8032], ["O", 0.3232, 0.0896, 0.8103], ["O", 0.8568, 0.19, 0.9635], ["O", 0.1739, 0.3354, 0.6483], ["O", 0.6636, 0.3691, 0.9621], ["O", 0.6453, 0.0338, 0.7517], ["Al", 0.0146, 0.2316, 0.8762], ["Al", 0.0057, 0.0384, 0.9266], ["N", 0.995, 0.4956, 0.9627], ["Ta", 0.5985, 0.4579, 0.8248], ["Al", 0.2402, 0.6519, 0.7042], ["Al", 0.8391, 0.5018, 0.9432], ["O", 0.1624, 0.9881, 0.6975], ["O", 0.8327, 0.8926, 0.7196], ["Al", 0.8067, 0.211, 0.8407], ["O", 0.5064, 0.0055, 0.648], ["N", 0.4422, 0.1743, 0.7505], ["Al", 0.5071, 0.8369, 0.6663], ["O", 0.07, 0.5911, 0.7229], ["O", 0.3608, 0.4111, 0.7476], ["Ta", 0.1503, 0.8369, 0.8581], ["O", 0.5258, 0.7516, 0.7001], ["O", 0.7983, 0.3555, 0.7515], ["N", 0.4852, 0.1961, 0.9144], ["O", 0.3309, 0.1505, 0.9651], ["Al", 0.0034, 0.3329, 0.9432], ["O", 0.3119, 0.1373, 0.6472], ["O", 0.8737, 0.719, 0.768], ["Al", 0.2027, 0.3233, 0.7706], ["Al", 0.1521, 0.6583, 0.9417], ["Ta", 0.3228, 0.0036, 0.9361], ["Al", 0.6599, 0.1862, 0.676], ["Al", 0.9334, 0.3837, 0.7787], ["O", 0.798, 0.6391, 0.6497], ["Al", 0.865, 0.7159, 0.9102], ["O", 0.1347, 0.4891, 0.916], ["O", 0.0736, 0.817, 0.8207], ["O", 0.9905, 0.0129, 0.6491], ["Ta", 0.3244, 0.2263, 0.8852], ["O", 0.7088, 0.536, 0.9158], ["O", 0.4926, 0.1491, 0.6934], ["Al", 0.8776, 0.4731, 0.7182], ["O", 0.9832, 0.6261, 0.9162], ["O", 0.2342, 0.3549, 0.808], ["N", 0.6423, 0.0055, 0.9101], ["O", 0.8456, 0.8839, 0.9089], ["Al", 0.3306, 0.5073, 0.9383], ["O", 0.8506, 0.666, 0.9617], ["O", 0.6597, 0.3352, 0.6513], ["N", 0.3234, 0.6649, 0.9612], ["Al", 0.5435, 0.4043, 0.9349], ["O", 0.2173, 0.8457, 0.7658], ["O", 0.634, 0.1749, 0.8576], ["Ta", 0.663, 0.8967, 0.7264]]}, "structure_after_r2scan": {"lattice_angstrom": [[9.228, 5.328, 0.0], [-9.228, 5.328, 0.0], [0.0, 0.0, 44.825]], "sites_fractional": [["Si", 0.0042, 0.4969, 0.6133], ["Si", 0.1681, 0.8314, 0.6108], ["Si", 0.9995, 0.9997, 0.6119], ["Si", 0.1672, 0.3324, 0.6107], ["Si", 0.3377, 0.6706, 0.6117], ["Si", 0.3316, 0.1597, 0.6106], ["Si", 0.4983, 0.498, 0.6105], ["Si", 0.6685, 0.8352, 0.6116], ["Si", 0.5014, 0.0001, 0.6104], ["Si", 0.6665, 0.3347, 0.6128], ["Si", 0.8268, 0.6608, 0.6136], ["Si", 0.8329, 0.1665, 0.6084], ["C", 0.1668, 0.6643, 0.5981], ["C", 0.3344, 0.9972, 0.5962], ["C", 0.1671, 0.1651, 0.5977], ["C", 0.3328, 0.5001, 0.5976], ["C", 0.5018, 0.8352, 0.5966], ["C", 0.4994, 0.3307, 0.5978], ["C", 0.6651, 0.6651, 0.5976], ["C", 0.836, 0.0008, 0.5965], ["C", 0.6661, 0.1685, 0.5975], ["C", 0.8356, 0.4985, 0.5991], ["C", 0.9974, 0.8305, 0.5994], ["C", 0.0012, 0.332, 0.5968], ["Si", 0.1664, 0.6659, 0.5557], ["Si", 0.3337, 0.9992, 0.5547], ["Si", 0.1664, 0.1662, 0.5553], ["Si", 0.3333, 0.5003, 0.5553], ["Si", 0.5, 0.8336, 0.5551], ["Si", 0.5002, 0.3328, 0.5554], ["Si", 0.6663, 0.6664, 0.5556], ["Si", 0.8341, 0.9998, 0.5549], ["Si", 0.6661, 0.1672, 0.555], ["Si", 0.8339, 0.4998, 0.5562], ["Si", 0.9988, 0.8323, 0.5561], ["Si", 0.0006, 0.3334, 0.5549], ["C", 0.1667, 0.5, 0.5413], ["C", 0.3333, 0.8333, 0.5413], ["C", 0.1667, 1.0, 0.5413], ["C", 0.3333, 0.3333, 0.5413], ["C", 0.5, 0.6667, 0.5413], ["C", 0.5, 0.1667, 0.5413], ["C", 0.6667, 0.5, 0.5413], ["C", 0.8333, 0.8333, 0.5413], ["C", 0.6667, 1.0, 0.5413], ["C", 0.8333, 0.3333, 0.5413], ["C", 0.0, 0.6667, 0.5413], ["C", 0.0, 0.1667, 0.5413], ["Si", 0.1667, 0.5, 0.499], ["Si", 0.3333, 0.8333, 0.499], ["Si", 0.1667, 1.0, 0.499], ["Si", 0.3333, 0.3333, 0.499], ["Si", 0.5, 0.6667, 0.499], ["Si", 0.5, 0.1667, 0.499], ["Si", 0.6667, 0.5, 0.499], ["Si", 0.8333, 0.8333, 0.499], ["Si", 0.6667, 1.0, 0.499], ["Si", 0.8333, 0.3333, 0.499], ["Si", 0.0, 0.6667, 0.499], ["Si", 0.0, 0.1667, 0.499], ["C", 0.1667, 0.6667, 0.4849], ["C", 0.3333, 0.0, 0.4849], ["C", 0.1667, 0.1667, 0.4849], ["C", 0.3333, 0.5, 0.4849], ["C", 0.5, 0.8333, 0.4849], ["C", 0.5, 0.3333, 0.4849], ["C", 0.6667, 0.6667, 0.4849], ["C", 0.8333, 0.0, 0.4849], ["C", 0.6667, 0.1667, 0.4849], ["C", 0.8333, 0.5, 0.4849], ["C", 0.0, 0.8333, 0.4849], ["C", 0.0, 0.3333, 0.4849], ["Si", 0.1667, 0.6667, 0.4428], ["Si", 0.3333, 0.0, 0.4428], ["Si", 0.1667, 0.1667, 0.4428], ["Si", 0.3333, 0.5, 0.4428], ["Si", 0.5, 0.8333, 0.4428], ["Si", 0.5, 0.3333, 0.4428], ["Si", 0.6667, 0.6667, 0.4428], ["Si", 0.8333, 0.0, 0.4428], ["Si", 0.6667, 0.1667, 0.4428], ["Si", 0.8333, 0.5, 0.4428], ["Si", 0.0, 0.8333, 0.4428], ["Si", 0.0, 0.3333, 0.4428], ["C", 1.0, 0.5, 0.4289], ["C", 0.1667, 0.8333, 0.4289], ["C", 0.0, 0.0, 0.4289], ["C", 0.1667, 0.3333, 0.4289], ["C", 0.3333, 0.6667, 0.4289], ["C", 0.3333, 0.1667, 0.4289], ["C", 0.5, 0.5, 0.4289], ["C", 0.6667, 0.8333, 0.4289], ["C", 0.5, 1.0, 0.4289], ["C", 0.6667, 0.3333, 0.4289], ["C", 0.8333, 0.6667, 0.4289], ["C", 0.8333, 0.1667, 0.4289], ["Si", 1.0, 0.5, 0.3867], ["Si", 0.1667, 0.8333, 0.3867], ["Si", 0.0, 0.0, 0.3867], ["Si", 0.1667, 0.3333, 0.3867], ["Si", 0.3333, 0.6667, 0.3867], ["Si", 0.3333, 0.1667, 0.3867], ["Si", 0.5, 0.5, 0.3867], ["Si", 0.6667, 0.8333, 0.3867], ["Si", 0.5, 1.0, 0.3867], ["Si", 0.6667, 0.3333, 0.3867], ["Si", 0.8333, 0.6667, 0.3867], ["Si", 0.8333, 0.1667, 0.3867], ["C", 0.1667, 0.6667, 0.3726], ["C", 0.3333, 0.0, 0.3726], ["C", 0.1667, 0.1667, 0.3726], ["C", 0.3333, 0.5, 0.3726], ["C", 0.5, 0.8333, 0.3726], ["C", 0.5, 0.3333, 0.3726], ["C", 0.6667, 0.6667, 0.3726], ["C", 0.8333, 0.0, 0.3726], ["C", 0.6667, 0.1667, 0.3726], ["C", 0.8333, 0.5, 0.3726], ["C", 0.0, 0.8333, 0.3726], ["C", 0.0, 0.3333, 0.3726], ["H", 0.1667, 0.6667, 0.3487], ["H", 0.3333, 0.0, 0.3487], ["H", 0.1667, 0.1667, 0.3487], ["H", 0.3333, 0.5, 0.3487], ["H", 0.5, 0.8333, 0.3487], ["H", 0.5, 0.3333, 0.3487], ["H", 0.6667, 0.6667, 0.3487], ["H", 0.8333, 0.0, 0.3487], ["H", 0.6667, 0.1667, 0.3487], ["H", 0.8333, 0.5, 0.3487], ["H", 0.0, 0.8333, 0.3487], ["H", 0.0, 0.3333, 0.3487], ["Si", 0.9982, 0.4977, 0.0006], ["Si", 0.1648, 0.8328, 0.0008], ["Si", 0.9988, 0.0008, 0.9995], ["Si", 0.1678, 0.3363, 0.0], ["Si", 0.33, 0.6661, 0.0001], ["Si", 0.3311, 0.1643, 0.001], ["Si", 0.4973, 0.5005, 0.9995], ["Si", 0.6648, 0.8354, 0.0007], ["Si", 0.4969, 0.0015, 0.0009], ["Si", 0.6646, 0.3383, 0.9996], ["Si", 0.8376, 0.6692, 0.9979], ["Si", 0.8362, 0.1704, 0.9993], ["C", 0.1646, 0.6668, 0.0144], ["C", 0.3306, 0.9988, 0.0151], ["C", 0.1658, 0.1683, 0.0135], ["C", 0.3337, 0.5016, 0.0141], ["C", 0.4979, 0.8341, 0.0145], ["C", 0.4979, 0.3344, 0.0137], ["C", 0.6676, 0.6674, 0.0121], ["C", 0.8322, 0.0011, 0.0136], ["C", 0.6664, 0.1701, 0.0125], ["C", 0.832, 0.5012, 0.0139], ["C", 0.9995, 0.8348, 0.0136], ["C", 0.0015, 0.3337, 0.0148], ["Si", 0.1663, 0.6667, 0.0562], ["Si", 0.3325, 0.9992, 0.0567], ["Si", 0.1662, 0.167, 0.0559], ["Si", 0.3333, 0.5002, 0.0562], ["Si", 0.4992, 0.8333, 0.0563], ["Si", 0.4997, 0.3337, 0.056], ["Si", 0.6672, 0.6666, 0.0554], ["Si", 0.8332, 0.0003, 0.0559], ["Si", 0.6668, 0.1675, 0.0556], ["Si", 0.833, 0.5003, 0.0559], ["Si", 0.9996, 0.8331, 0.0559], ["Si", 0.0004, 0.3332, 0.0563], ["C", 0.1667, 0.5, 0.0701], ["C", 0.3333, 0.8333, 0.0701], ["C", 0.1667, 1.0, 0.0701], ["C", 0.3333, 0.3333, 0.0701], ["C", 0.5, 0.6667, 0.0701], ["C", 0.5, 0.1667, 0.0701], ["C", 0.6667, 0.5, 0.0701], ["C", 0.8333, 0.8333, 0.0701], ["C", 0.6667, 1.0, 0.0701], ["C", 0.8333, 0.3333, 0.0701], ["C", 0.0, 0.6667, 0.0701], ["C", 0.0, 0.1667, 0.0701], ["Si", 0.1667, 0.5, 0.1123], ["Si", 0.3333, 0.8333, 0.1123], ["Si", 0.1667, 1.0, 0.1123], ["Si", 0.3333, 0.3333, 0.1123], ["Si", 0.5, 0.6667, 0.1123], ["Si", 0.5, 0.1667, 0.1123], ["Si", 0.6667, 0.5, 0.1123], ["Si", 0.8333, 0.8333, 0.1123], ["Si", 0.6667, 1.0, 0.1123], ["Si", 0.8333, 0.3333, 0.1123], ["Si", 0.0, 0.6667, 0.1123], ["Si", 0.0, 0.1667, 0.1123], ["C", 0.1667, 0.6667, 0.1264], ["C", 0.3333, 0.0, 0.1264], ["C", 0.1667, 0.1667, 0.1264], ["C", 0.3333, 0.5, 0.1264], ["C", 0.5, 0.8333, 0.1264], ["C", 0.5, 0.3333, 0.1264], ["C", 0.6667, 0.6667, 0.1264], ["C", 0.8333, 0.0, 0.1264], ["C", 0.6667, 0.1667, 0.1264], ["C", 0.8333, 0.5, 0.1264], ["C", 0.0, 0.8333, 0.1264], ["C", 0.0, 0.3333, 0.1264], ["Si", 0.1667, 0.6667, 0.1685], ["Si", 0.3333, 0.0, 0.1685], ["Si", 0.1667, 0.1667, 0.1685], ["Si", 0.3333, 0.5, 0.1685], ["Si", 0.5, 0.8333, 0.1685], ["Si", 0.5, 0.3333, 0.1685], ["Si", 0.6667, 0.6667, 0.1685], ["Si", 0.8333, 0.0, 0.1685], ["Si", 0.6667, 0.1667, 0.1685], ["Si", 0.8333, 0.5, 0.1685], ["Si", 0.0, 0.8333, 0.1685], ["Si", 0.0, 0.3333, 0.1685], ["C", 1.0, 0.5, 0.1824], ["C", 0.1667, 0.8333, 0.1824], ["C", 0.0, 0.0, 0.1824], ["C", 0.1667, 0.3333, 0.1824], ["C", 0.3333, 0.6667, 0.1824], ["C", 0.3333, 0.1667, 0.1824], ["C", 0.5, 0.5, 0.1824], ["C", 0.6667, 0.8333, 0.1824], ["C", 0.5, 1.0, 0.1824], ["C", 0.6667, 0.3333, 0.1824], ["C", 0.8333, 0.6667, 0.1824], ["C", 0.8333, 0.1667, 0.1824], ["Si", 1.0, 0.5, 0.2247], ["Si", 0.1667, 0.8333, 0.2247], ["Si", 0.0, 0.0, 0.2247], ["Si", 0.1667, 0.3333, 0.2247], ["Si", 0.3333, 0.6667, 0.2247], ["Si", 0.3333, 0.1667, 0.2247], ["Si", 0.5, 0.5, 0.2247], ["Si", 0.6667, 0.8333, 0.2247], ["Si", 0.5, 1.0, 0.2247], ["Si", 0.6667, 0.3333, 0.2247], ["Si", 0.8333, 0.6667, 0.2247], ["Si", 0.8333, 0.1667, 0.2247], ["C", 0.1667, 0.6667, 0.2388], ["C", 0.3333, 0.0, 0.2388], ["C", 0.1667, 0.1667, 0.2388], ["C", 0.3333, 0.5, 0.2388], ["C", 0.5, 0.8333, 0.2388], ["C", 0.5, 0.3333, 0.2388], ["C", 0.6667, 0.6667, 0.2388], ["C", 0.8333, 0.0, 0.2388], ["C", 0.6667, 0.1667, 0.2388], ["C", 0.8333, 0.5, 0.2388], ["C", 0.0, 0.8333, 0.2388], ["C", 0.0, 0.3333, 0.2388], ["H", 0.1667, 0.6667, 0.2626], ["H", 0.3333, 0.0, 0.2626], ["H", 0.1667, 0.1667, 0.2626], ["H", 0.3333, 0.5, 0.2626], ["H", 0.5, 0.8333, 0.2626], ["H", 0.5, 0.3333, 0.2626], ["H", 0.6667, 0.6667, 0.2626], ["H", 0.8333, 0.0, 0.2626], ["H", 0.6667, 0.1667, 0.2626], ["H", 0.8333, 0.5, 0.2626], ["H", 0.0, 0.8333, 0.2626], ["H", 0.0, 0.3333, 0.2626], ["O", 0.5527, 0.0561, 0.8044], ["Al", 0.6645, 0.5029, 0.672], ["O", 0.7929, 0.5642, 0.7101], ["Al", 0.0184, 0.4987, 0.8902], ["O", 0.5387, 0.5691, 0.813], ["O", 0.2909, 0.5072, 0.6957], ["O", 0.3083, 0.0435, 0.8644], ["O", 0.6748, 0.0147, 0.6922], ["O", 0.8316, 0.3192, 0.6921], ["O", 0.8306, 0.3409, 0.9143], ["O", 0.1873, 0.8437, 0.6469], ["O", 0.1707, 0.828, 0.963], ["O", 0.3108, 0.6435, 0.7993], ["O", 0.853, 0.0794, 0.8607], ["Al", 0.1029, 0.1011, 0.6827], ["O", 0.3318, 0.5565, 0.8554], ["O", 0.4903, 0.3357, 0.8574], ["Al", 0.9767, 0.3149, 0.6691], ["N", 0.6752, 0.8602, 0.6484], ["Al", 0.4199, 0.2796, 0.719], ["O", 0.9967, 0.7969, 0.8797], ["O", 0.0079, 0.5527, 0.7885], ["O", 0.9601, 0.3477, 0.8637], ["O", 0.9972, 0.1868, 0.9153], ["O", 0.1842, 0.0581, 0.9143], ["Ta", 0.6512, 0.1746, 0.9022], ["Al", 0.4483, 0.0502, 0.836], ["O", 0.3763, 0.8675, 0.8492], ["N", 0.312, 0.8325, 0.9139], ["Ta", 0.2032, 0.6422, 0.7679], ["O", 0.8307, 0.1731, 0.646], ["O", 0.6447, 0.837, 0.964], ["Al", 0.446, 0.5631, 0.7241], ["O", 0.4811, 0.4904, 0.9621], ["O", 0.3422, 0.8335, 0.6926], ["O", 0.2718, 0.2456, 0.6937], ["Ta", 0.5, 0.8426, 0.9407], ["O", 0.3811, 0.3755, 0.9144], ["O", 0.1622, 0.1214, 0.7635], ["Al", 0.3318, 0.4048, 0.6714], ["O", 0.6143, 0.3329, 0.7953], ["O", 0.4899, 0.4802, 0.6475], ["O", 0.3607, 0.6899, 0.6475], ["O", 0.9984, 0.9968, 0.9637], ["O", 0.5939, 0.8034, 0.8641], ["O", 0.9744, 0.1599, 0.6892], ["Ta", 0.2692, 0.0318, 0.7721], ["Al", 0.8232, 0.0161, 0.6661], ["Al", 0.3552, 0.5236, 0.8179], ["O", 0.1423, 0.6473, 0.8675], ["O", 0.017, 0.476, 0.6491], ["Al", 0.7422, 0.929, 0.8853], ["O", 0.8037, 0.5706, 0.8294], ["O", 0.6171, 0.6873, 0.7439], ["O", 0.5229, 0.4573, 0.7], ["O", 0.1725, 0.3526, 0.9625], ["O", 0.3425, 0.6587, 0.7398], ["O", 0.107, 0.3972, 0.7647], ["Al", 0.7915, 0.6997, 0.7356], ["O", 0.1771, 0.2306, 0.8677], ["Ta", 0.3082, 0.9842, 0.6759], ["N", 0.4743, 0.9876, 0.9622], ["Ta", 0.3999, 0.7286, 0.8747], ["Al", 0.9341, 0.664, 0.8003], ["O", 0.4427, 0.6638, 0.9128], ["Ta", 0.6217, 0.1719, 0.771], ["O", 0.8309, 0.2413, 0.8039], ["O", 0.3303, 0.0777, 0.8103], ["O", 0.855, 0.187, 0.9636], ["O", 0.167, 0.3325, 0.6481], ["O", 0.6642, 0.3651, 0.9622], ["O", 0.6518, 0.021, 0.7523], ["Al", 0.0175, 0.2253, 0.877], ["Al", 0.0095, 0.0335, 0.9269], ["N", 0.9974, 0.4927, 0.9626], ["Ta", 0.6063, 0.4496, 0.8243], ["Al", 0.2502, 0.6454, 0.7035], ["Al", 0.8399, 0.4959, 0.9433], ["O", 0.1564, 0.9759, 0.6975], ["O", 0.8377, 0.8831, 0.7195], ["Al", 0.8107, 0.2048, 0.8414], ["O", 0.5085, 0.0099, 0.6488], ["N", 0.4478, 0.1563, 0.7511], ["Al", 0.51, 0.8365, 0.667], ["O", 0.0767, 0.5757, 0.722], ["O", 0.3701, 0.3916, 0.7449], ["Ta", 0.1569, 0.8288, 0.8587], ["O", 0.527, 0.7431, 0.6996], ["O", 0.8063, 0.3414, 0.7513], ["N", 0.4864, 0.1889, 0.9137], ["O", 0.3334, 0.148, 0.965], ["Al", 0.0033, 0.3283, 0.9436], ["O", 0.3179, 0.1311, 0.6466], ["O", 0.8775, 0.7073, 0.7684], ["Al", 0.2186, 0.3117, 0.7694], ["Al", 0.1555, 0.6587, 0.942], ["Ta", 0.3238, 0.9985, 0.9363], ["Al", 0.6531, 0.1827, 0.6757], ["Al", 0.9419, 0.3696, 0.7783], ["O", 0.7975, 0.6364, 0.6493], ["Al", 0.8688, 0.7094, 0.9104], ["O", 0.1379, 0.48, 0.9163], ["O", 0.0808, 0.8033, 0.8209], ["O", 0.9903, 0.0109, 0.6493], ["Ta", 0.3285, 0.2212, 0.8847], ["O", 0.7112, 0.5295, 0.9157], ["O", 0.4878, 0.1594, 0.6943], ["Al", 0.8825, 0.463, 0.7181], ["O", 0.9843, 0.618, 0.916], ["O", 0.2612, 0.3489, 0.8064], ["N", 0.635, 0.9894, 0.9087], ["O", 0.8503, 0.8778, 0.9088], ["Al", 0.3273, 0.5004, 0.9385], ["O", 0.8533, 0.6621, 0.9614], ["O", 0.659, 0.3334, 0.6508], ["N", 0.3247, 0.6608, 0.9612], ["Al", 0.5448, 0.4009, 0.9353], ["O", 0.2234, 0.8308, 0.7655], ["O", 0.6398, 0.1705, 0.8586], ["Ta", 0.666, 0.8848, 0.7262]]}, "definitions": "The barrier for holes is the channel's valence edge less the insulator's, and that for electrons is the insulator's conduction edge less the channel's. By our own rule, the glass's valence edge passes over one filled level for every 20 anions, which in oxides usually puts it 0.2 to 0.7 eV under the highest, and with nitrogen can put it further. Its conduction edge passes over up to as many empty levels that are spread over fewer than ten atoms.", "run_times": ["r²SCAN and HSE06 on the channel's crystal (8 atoms): 8 s on 16 vCPUs (Intel Xeon).", "melt, quench and vibrations of the glass with PET-MAD, 6 runs (117 atoms): 2,170 to 2,951 s each on 4 vCPUs (AMD EPYC).", "r²SCAN relaxation of the glass in the DFT code, 6 runs (117 atoms): 241 to 539 s each on 16 vCPUs (AMD EPYC, Intel Xeon).", "levels of the glass in the DFT code, once with HSE06 and twice with dielectric-dependent PBE0, 6 runs (117 atoms): 189 to 455 s each on 16 vCPUs (AMD EPYC).", "melt and quench of the insulator on the channel with PET-MAD, 10 runs (288 atoms): 1,236 to 1,869 s each on 16 vCPUs (AMD EPYC).", "r²SCAN relaxation of the stack in the DFT code, 10 runs (384 atoms): 249 to 500 s each on 16 vCPUs (AMD EPYC, Intel Xeon)."]}